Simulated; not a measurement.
{"formula": "Cs2MgMnH6", "space_group": "P-3m1", "property": "refractive index and optical absorption", "method": {"name": "r²SCAN by independent particles, moved to HSE06's gap, without excitons, local fields, phonons or spin–orbit coupling", "program": "dft", "known_error": "We have no test on magnets, and in our tests on 54 other crystals with direct gaps over 1.2 eV, it missed the refractive index measured below the gap by 3% on average."}, "notes": ["The onsets share the error of HSE06's gap. In our tests on 44 magnetic insulators of 3d metals, HSE06 missed the measured gap, mostly an edge of absorption, by 0.7 eV on average, and was usually too wide.", "The remaining notes are on the crystal's structure and ground state.", "r²SCAN can choose the wrong magnetic order, or give one to a crystal that really has none."], "caution": "Some of these results are doubtful; see the notes after them.", "values": {"refractive_index_at_long_wavelengths": 1.77, "electronic_permittivity": 3.12, "refractive_index_at_589_nm": 1.82, "refractive_index_at_589_nm_by_polarisation": {"across c": 1.79, "along c": 1.86}, "birefringence_at_long_wavelengths": 0.055, "birefringence_at_589_nm": 0.074, "abbe_number": null, "onset_of_direct_absorption_at_1_per_μm_eV": 3.13, "onset_above_band_gap_eV": 0.56, "onset_of_direct_absorption_at_10_per_μm_eV": 3.34, "direct_absorption_at_589_nm_per_μm": 0, "efficiency_of_an_ideal_solar_cell_0.5_μm_thick_by_direct_absorption_percent": 3.9}, "structure": {"cell": {"a": 6.338, "c": 4.907}, "sites": [["Cs", "2d", "1/3", "2/3", 0.2663], ["Mg", "1a", 0, 0, 0], ["Mn", "1b", 0, 0, 0.5], ["H", "6i", 0.1251, 0.8749, 0.7061]], "relaxed_in": "r²SCAN", "starting_structure": "a guess, made by putting other elements into another crystal's structure, and relaxing or resizing it with learned potentials"}, "ground_state": {"method": "r²SCAN", "program": "dft", "energy_above_hull_meV_per_atom": 7, "magnetic_order": "antiferromagnetic"}, "notes_on_the_results": {"notes": ["Every transition is moved up by 1.57 eV, which makes the least direct gap 2.59 eV, as in HSE06. That is also its band gap, to within 0.02 eV.", "The transition across r²SCAN's least direct gap is forbidden or nearly so: its Kane energy 2|p|²/m is under 0.01 eV. No transition at that point up to 3.0 eV higher has a mean Kane energy of 1 eV.", "Direct absorption that is under 1 per μm, but can still matter in a thick piece, begins at the least direct gap of 2.59 eV.", "Some polarisation reaches 1 per μm at 3.09 eV, and at 3.26 eV all of them do, a spread of 0.17 eV. By axis, it is first reached at 3.25 eV across c and 3.09 eV along c.", "Up to 10 eV, the mean ε₂, smoothed by 0.1 eV, has 6 peaks, of which the lowest in energy and the most prominent are 0.71 at 3.3 eV, 4.8 at 6.8 eV, 3.7 at 8.3 eV and 3.6 at 9.2 eV.", "The mean index rises by 0.0468 from 656 to 486 nm, for an Abbe number of 17.4, which doesn't count, since the crystal absorbs at or near those wavelengths.", "Sunlight (AM1.5G) offers 5.3 mA/cm² above the band gap of 2.57 eV, of which a film 500 nm thick on a mirror, with no reflection at its front, absorbs 1.9. With only the radiative loss of a perfect absorber with that gap, a film's efficiency would be 3.9%. That is as uncertain as the absorption near the edge.", "The shift exceeds the gap that it corrects, so the strength of the absorption near the edge is uncertain. Where that absorption is strong, the index is uncertain too, even at long wavelengths. In a magnet one shift for all transitions is crude, and those within an ion's own shell, which colour many such crystals, are missing. Its magnetic order, with its orbitals, has less symmetry than the given structure, and so adds to any difference between polarisations. Domains, or warmth, would average that part out.", "The order of its spins splits polarisations that the given structure makes alike, so the spread of the onsets is unsure, and the birefringence may owe something to that order.", "The remaining notes are on the crystal's structure and ground state.", "In its magnetic order, a distortion strains the crystal by up to 0.9% and shifts atoms by up to 0.03 Å, which is averaged out in the structure that is given.", "Without a U, the gap in r²SCAN of a compound with moments on an open d shell can be several times too narrow."]}, "run_times": {"this_property": ["HSE06 single point with band energies (20 atoms, 30 k-points, bands at 5 k-points, spin-polarised): 49 s on 16 vCPUs (AMD EPYC).", "r²SCAN single point with independent-particle optics (20 atoms, 135 k-points, 128 bands, k·p interpolation between the k-points, spin-polarised): 56 s on 16 vCPUs (AMD EPYC).", "r²SCAN single point with independent-particle optics (20 atoms, 135 k-points, 1 k-point for the optics, 38 empty bands, spin-polarised): 27 s on 16 vCPUs (AMD EPYC).", "Together these used 35 vCPU-minutes."]}}